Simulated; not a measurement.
{"formula": "KGdP4O12", "space_group": "C2/c", "property": "band gap", "method": {"name": "HSE06, without phonons or spin–orbit coupling", "program": "dft"}, "notes": ["HSE06 with spin–orbit coupling isn't set up here for magnets.", "The remaining notes are on the crystal's structure and ground state.", "r²SCAN can choose the wrong magnetic order, or give one to a crystal that really has none."], "caution": "The crystal's structure or ground state is in some doubt; see the notes after the results.", "values": {"band_gap_eV": 7.44, "gap_type": "direct", "valence_top_at": "Γ", "conduction_bottom_at": "Γ", "least_direct_gap_eV": 7.44, "band_gap_with_spin_orbit_eV": null}, "structure": {"cell": {"a": 7.847, "b": 12.37, "c": 10.522, "beta": 110.78}, "sites": [["K", "4e", 0, 0.1837, 0.25], ["Gd", "4e", 0, 0.8805, 0.25], ["P", "8f", 0.0422, 0.3285, 0.9991], ["P", "8f", 0.2179, 0.4771, 0.4399], ["O", "8f", 0.0588, 0.2429, 0.5983], ["O", "8f", 0.0688, 0.428, 0.9125], ["O", "8f", 0.0948, 0.3722, 0.4293], ["O", "8f", 0.1491, 0.0126, 0.4184], ["O", "8f", 0.2117, 0.2989, 0.1138], ["O", "8f", 0.2196, 0.0264, 0.6771]], "relaxed_in": "r²SCAN", "starting_structure": "a measured one from the Crystallography Open Database"}, "ground_state": {"method": "r²SCAN", "program": "dft", "energy_above_hull_meV_per_atom": 0, "band_gap_eV": 5.1, "magnetic_order": "ferromagnetic", "kind_of_order_is_decided_in_this_method": false}, "notes_on_the_results": {"notes": ["Both edges belong to the majority spin.", "The remaining notes are on the crystal's structure and ground state.", "The magnetic order is undecided, since the lowest states are too close to rank with confidence."], "on_the_method": {"known_error": "In our tests on 19 crystals other than halides to which it gave over 6 eV, HSE06 missed the measured gap, mostly an edge of absorption, by 0.65 eV on average, and was usually too narrow."}}, "run_times": {"this_property": ["HSE06 single point with band energies (36 atoms, 12 k-points, bands at 8 k-points, spin-polarised): 1.7 min on 16 vCPUs (AMD EPYC)."]}}